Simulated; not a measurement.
{"formula": "C14H16N4S2Si", "space_group": "P-1", "property": "spin–orbit splittings at the band edges", "method": {"name": "r²SCAN with spin–orbit coupling", "program": "dft", "known_error": "In our tests on 11 semiconductors with no atom heavier than tellurium, r²SCAN's split-off energies were typically 5% under the measured ones (in Carrier and Wei, arXiv:cond-mat/0403409), while its gaps are usually too narrow, and its spin splittings have had only one test against measurement (Sakano et al., arXiv:1205.3005)."}, "notes": ["The bands, and so the gap, were made self-consistent with spin–orbit coupling, with no atom moved.", "The crystal has an inversion, which with time reversal keeps every level twofold, so no band's spins are split.", "Coordinates of k are in the reciprocal axes of the conventional cell.", "The remaining notes are on the crystal's structure and ground state.", "In a crystal of molecules, the gap in r²SCAN+rVV10 was typically 35 to 45% narrower than by G₀W₀ in our tests."], "structure": {"cell": {"a": 7.108, "b": 8.414, "c": 13.455, "alpha": 105.52, "beta": 95.19, "gamma": 97.14}, "sites": [["N", "2i", 0.0543, 0.457, 0.2491], ["N", "2i", 0.1389, 0.3789, 0.7904], ["N", "2i", 0.3082, 0.1065, 0.6857], ["N", "2i", 0.3865, 0.8902, 0.5761], ["H", "2i", 0.0037, 0.0562, 0.6323], ["H", "2i", 0.0349, 0.3672, 0.9349], ["H", "2i", 0.1121, 0.2261, 0.2674], ["H", "2i", 0.1038, 0.7817, 0.4962], ["H", "2i", 0.1172, 0.3891, 0.3836], ["H", "2i", 0.117, 0.0573, 0.8768], ["H", "2i", 0.1512, -0.0186, 0.0423], ["H", "2i", 0.205, 0.4246, 0.1157], ["H", "2i", 0.3078, 0.3926, 0.3053], ["H", "2i", 0.3165, 0.6892, 0.8608], ["H", "2i", 0.3476, 0.6118, 0.0256], ["H", "2i", 0.3568, 0.1677, 0.4749], ["H", "2i", 0.4336, 0.7245, 0.4394], ["H", "2i", 0.4296, 0.1098, 0.1737], ["H", "2i", 0.4983, 0.6663, 0.5543], ["H", "2i", 0.5072, 0.4128, 0.7793], ["Si", "2i", 0.3531, 0.2892, 0.7912], ["C", "2i", 0.0252, 0.4187, 0.8699], ["C", "2i", 0.0932, 0.48, 0.1547], ["C", "2i", 0.0907, 0.4596, 0.7172], ["C", "2i", 0.1417, 0.0175, 0.623], ["C", "2i", 0.1541, 0.3598, 0.3045], ["C", "2i", 0.1907, 0.8831, 0.5557], ["C", "2i", 0.2399, 0.1165, 0.935], ["C", "2i", 0.2578, 0.0739, 0.028], ["C", "2i", 0.3799, 0.2324, 0.9148], ["C", "2i", 0.4162, 0.1459, 0.1021], ["C", "2i", 0.4422, 0.7412, 0.9176], ["C", "2i", 0.4592, 0.0263, 0.6564], ["C", "2i", 0.4602, 0.6983, 0.0104], ["C", "2i", 0.4973, 0.7706, 0.5204], ["S", "2i", 0.2014, 0.4609, 0.6126], ["S", "2i", 0.3135, 0.9045, 0.2864]], "relaxed_in": "r²SCAN+rVV10", "starting_structure": "a measured one from the Crystallography Open Database"}, "values": {"r²SCAN_gap_without_the_coupling_eV": 2.66, "r²SCAN_gap_with_the_coupling_eV": 2.66, "valence_top_at": "Γ", "conduction_bottom_at": "zone-boundary point k = (0.5, −0.5, 0.5)", "valence_spin_splitting_meV": 0, "valence_spin_splitting_coefficient_α_eV_Å": 0, "conduction_spin_splitting_meV": 0, "conduction_spin_splitting_coefficient_α_eV_Å": 0}, "ground_state": {"method": "r²SCAN+rVV10", "program": "dft", "energy_above_hull_meV_per_atom": 235, "magnetic_order": "none"}, "notes_on_the_results": {"notes": ["Without the coupling, neither edge is a threefold level that lies clear of the other bands, so no split-off energy is given.", "The remaining notes are on the crystal's structure and ground state.", "Its volume ends 6% smaller than in the measured structure from which it began. The calculation leaves out thermal and zero-point expansion."]}, "run_times": {"this_property": ["r²SCAN single point, 2 runs (74 atoms): 11 s (18 k-points) and 30 s (64 k-points) on 16 vCPUs (Intel Xeon).", "r²SCAN single point with band energies, 3 runs (74 atoms, 18 k-points): from 24 s (bands at 15 k-points) to 35 s (bands at 44 k-points) on 16 vCPUs, summing to 88 s.", "r²SCAN+SOC single point with band energies (74 atoms, 18 k-points, with a search for the band edges over many further k-points): 58 s on 16 vCPUs (Intel Xeon).", "Together these used 50 vCPU-minutes."]}}